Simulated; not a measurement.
{"fragment": "SiF", "formula": "SiF", "covered_by": "Cl*, 6 in the cell, or 4.8 a nm²", "face": "tetragonal WSi₂(112)", "about": "Part of a network of reactions for the thermal atomic layer deposition of WSi2 on itself. The slab was cut from the crystal at rev-vdW-DF2's lattice (a = 3.226, c = 7.858 Å), and is 8.4 Å thick, with its lowest 57% of atoms held and Si outermost. In rev-vdW-DF2 it had the lowest surface energy of 19 endings of 9 low-index faces that aren't polar, each in its smallest cell, at chemical potentials midway between those of the film's equilibria with its two neighbouring solids. In rev-vdW-DF2's tests of this slab with Cl, CO and an adatom, a finer k-mesh than the energies' moved an energy of adsorption by up to 0.005 eV (0.3%), a wider cell (where the site was the same) by 0.04 eV (2.4%), and more held layers by 0.09 eV (5.5%), where the percentages are of those energies' mean size. Its outer atoms shift off their symmetric places, in patterns that lie within 0.02 eV a cell of one another. The film is taken to be this form of the crystal, though it may grow in another, or be amorphous.", "method": "Plane-wave PAW DFT in our DFT code. rev-vdW-DF2 made the structures and vibrations, from starts that learned potentials proposed, and r²SCAN+rVV10, optB88-vdW and RPBE are single points on those structures. optB88-vdW is close kin to rev-vdW-DF2, so their agreement shows little. RPBE has no dispersion, so it binds large fragments too weakly, to the slab and to each other. A star marks what is adsorbed. Energies are electronic, with no zero-point energy unless they say so. PET-MAD ran with D3 dispersion. The slab is W24Si60, with its lowest 48 atoms held, in a cell of 1.24 nm² by 25 Å, with a dipole correction. Its k-mesh is 2×2 shifted for structures and 3×3 for energies, which are extrapolated from a Gaussian smearing of 0.2 eV. Each energy had a search for lower electronic states. rev-vdW-DF2's also tested for a magnet, and the other methods have spin only where it found one. In a bond or a structure the slab's atoms are marked (s) and the layer's (l), and z is from the slab's highest atom under the layer alone. Atoms count as bonded within 1.22 times the sum of their covalent radii plus 0.1 Å, and hollows of different stacking aren't told apart. Wavenumbers are with the slab held still, so by the reduced mass the stretch of a bond to one of its atoms is too low, by up to about half where that atom is much the lighter. The layer is held still too, so the stretch of a heavy atom's bond to one of its light atoms can be several times too low. The layer's copies are spectators, and whatever the equation names is added to them. Every structure has that same count, which stay whole on the slab but are arranged anew, and its energy is taken against the layer alone, as its own search arranged it, which needn't be the lowest way. What is added can squeeze the spectators into the rest of a small cell, which can cost more than on a wide face at this coverage. Only a metal atom that is added, bare or in a complex, may bond to spectators, and not if one of its ligands is their like. Any other bond to one counts as another species, and so as another step. Whether such a layer would form, or last at a process's temperature, isn't tested here.", "the_layer_alone_in_rev-vdW-DF2": {"copies_by_their_bonds": {"Cl to 1 Si": 6}}, "known_errors": ["Against 9 binding energies of H, O and small molecules on Ru, Rh and Ir, derived from measurements, the mean absolute error was 0.33 eV (29% of the mean size) in rev-vdW-DF2, 0.49 (43%) in r²SCAN+rVV10, 0.33 (29%) in optB88-vdW and 0.29 (25%) in RPBE. In rev-vdW-DF2, all of them were too strong. RPBE's error is mostly that of NH₃ and two alkanes, which it binds too weakly or not at all. In rev-vdW-DF2, 7 differences between them of over 0.2 eV (0.61 on average) were 25% off, and 100% had the right sign. So rev-vdW-DF2 missed our pass mark (0.2 eV and 25%, with differences under 50% off and 85% right in sign). Trends between faces are barely tested. No measured case had a halogen, a precursor or a large ligand, or was on Mo or a compound.", "That check is of clean faces. Among spectators only two values were checked, water's binding among O on Ru and CO's barrier to burning among O on Rh (with 0.44 of a layer, against the measured 0.5), and the mean absolute error was 0.18 eV (20% of the mean size) in rev-vdW-DF2, 0.33 (37%) in r²SCAN+rVV10, 0.18 (21%) in optB88-vdW and 0.27 (30%) in RPBE. These are too few for a pass.", "A lower arrangement may exist. A fragment that is no step's reactant has seldom had such a start.", "Of 161 random states and tops on covered faces, a search twice as long from another seed found one lower by over 0.1 eV for 29 (18%), by 1.12 eV at most, and only a higher one for 25. It found one for 1 of the 2 that had none.", "In 14 random cases with no spin in the narrower cells, VASP's r²SCAN+rVV10 gave the saddles' heights over their two ends within 0.008 eV of this program's on average (1.0% of their mean size), and 0.04 eV at worst."], "search": "The learned potential PET-MAD relaxed 68 starts, and then 32 changes to the lowest. Some were set aside, as a spectator rose out of contact with the slab (19 starts); it bonded to a spectator (4 starts); it broke up (2 starts). Another learned potential relaxed the lowest again. DFT relaxed 3 of the proposed structures.", "reaction": "HF(g) + SiH4(g) → SiF* + 2.5 H2(g)", "its_energy_eV": {"covered": {"rev-vdW-DF2": -1.42, "r²SCAN+rVV10": -1.61, "optB88-vdW": -1.31, "RPBE": -0.83, "range": "0.78 eV, 60% of their mean size (0.30 eV without RPBE)", "signs": "agree"}, "clean": {"rev-vdW-DF2": -1.29, "r²SCAN+rVV10": -1.39, "optB88-vdW": -1.18, "RPBE": -0.86}}, "rise_from_the_clean_face_eV": {"rev-vdW-DF2": -0.14, "r²SCAN+rVV10": -0.22, "optB88-vdW": -0.13, "RPBE": 0.03, "range": "0.25 eV, 192% of their mean size (0.09 eV without RPBE)", "signs": "too near zero to tell"}, "in_rev-vdW-DF2": {"bonded": "Si to 4 Si and 2 W", "bonded_on_the_clean_face": "Si to 4 Si and 1 W", "bonds_to_the_slab_Å": {"Si2–Si(s)": [2.35, 2.46, 2.56, 2.83], "Si2–W(s)": [2.81, 2.94]}, "own_bonds_Å": {"F1–Si2": 1.61}, "bader_charge_e": -0.12, "bader_charges_e": {"F1": -0.85, "Si2": 0.73}, "work_function_eV": {"the_layer_alone": 5.74, "with_it": 5.77}, "wavenumbers_cm-1": "103 131 164 240 264 838", "to_the_nearest_spectators_Å": ["Si2–Cl(l) 3.56", "Si2–Cl(l) 3.68", "Si2–Cl(l) 4.36"], "structure_Å": "F1 0.00 0.00 1.85; Si2 -0.16 -0.05 0.24; Si(s) -0.18 -0.20 -2.11; W(s) -0.94 2.17 -1.27; W(s) 2.20 -0.94 -1.28; Si(s) -1.82 -1.83 -0.55; Si(s) 1.53 1.51 -0.63; Si(s) -2.81 0.89 0.03; Cl(l) -3.01 1.00 2.11; Cl(l) 1.05 -2.98 2.12; Cl(l) 0.74 3.78 2.12"}, "doubts": ["Some of these results are doubtful; see the notes after them."], "notes_on_the_results": {"doubts": ["SiF* on the clean face moves distant atoms of the slab by up to 0.41 Å, so its energy may include a change of the face itself."]}, "run_times": ["a search for a fragment's layers with the learned potential PET-MAD (102 atoms): 2,910 s on 16 vCPUs (AMD EPYC).", "anneals by molecular dynamics, and relaxations with a learned potential, and not DFT (90 atoms): 103 s on one shared H100.", "relaxations with a learned potential, and not DFT, 2 runs (90 to 92 atoms): 1 to 2 s each on one shared H100.", "rev-vdW-DF2 relaxation of a slab in our DFT code, 6 runs (90 to 92 atoms): 61 to 99 s each on 16 vCPUs (AMD EPYC).", "rev-vdW-DF2 single point on a slab in our DFT code, with a search for lower electronic states, 4 runs (90 to 92 atoms): 26 to 461 s each on 16 vCPUs (AMD EPYC, Intel Xeon).", "a search for a fragment's poses with the learned potential PET-MAD (86 atoms): 156 s on 16 vCPUs (AMD EPYC).", "a search for a fragment's poses among spectators with the learned potential PET-MAD (92 atoms): 208 s on 16 vCPUs (AMD EPYC).", "r²SCAN+rVV10 single point on a slab in our DFT code, with a search for lower electronic states, 2 runs (90 to 92 atoms): 116 to 162 s each on 16 vCPUs (AMD EPYC, Intel Xeon).", "optB88-vdW single point on a slab in our DFT code, with a search for lower electronic states, 2 runs (90 to 92 atoms): 45 to 46 s each on 16 vCPUs (AMD EPYC).", "RPBE single point on a slab in our DFT code, with a search for lower electronic states, 2 runs (90 to 92 atoms): 36 to 45 s each on 16 vCPUs (AMD EPYC, Intel Xeon).", "rev-vdW-DF2 force constants of an adsorbate by finite differences in our DFT code (92 atoms): 119 s on 16 vCPUs (AMD EPYC)."]}